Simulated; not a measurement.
{"formula": "RbIrWO6", "space_group": "Imma", "property": "altermagnetism and spin splitting", "method": {"name": "r²SCAN", "program": "The DFT code and BoltzTraP2 26.3.1", "known_error": "Its classing of a given order agreed with a second analysis for all 137 antiferromagnets in our tests, and r²SCAN overstated the largest splitting by 40% in the one metal that we set against photoemission (Yang et al., arXiv:2405.12575)."}, "notes": ["These values belong to the calculated collinear order, which may well not be the real one, and another order would have others.", "The remaining notes are on the crystal's structure and ground state.", "Without a U, r²SCAN can turn an insulating oxide or halide with moments into a metal.", "The magnetic orders were compared without spin–orbit coupling, which is strong on Ir, and can change which is lowest.", "r²SCAN can give a metal moments that are too large, or that the real one lacks, and can choose the wrong order."], "structure": {"cell": {"a": 7.079, "b": 7.287, "c": 10.239}, "sites": [["Rb", "4e", 0, 0.25, 0.6179], ["Ir", "4c", 0.25, 0.25, 0.25], ["W", "4a", 0, 0, 0], ["O", "4e", 0, 0.25, 0.3222], ["O", "4e", 0, 0.25, 0.9379], ["O", "16j", 0.1909, 0.0605, 0.1222]], "relaxed_in": "r²SCAN", "starting_structure": "a calculated one from the Alexandria database"}, "values": {"is_altermagnet": true, "largest_spin_moment_within_a_sphere_μB": 0.67, "wave_type": "d", "mean_splitting_in_the_top_1_eV_of_filled_states_eV": 0.048, "mean_splitting_in_the_bottom_1_eV_of_empty_states_eV": 0.037, "largest_splitting_in_those_filled_states_eV": 0.362, "largest_spin_polarisation_of_a_current_percent": 57, "is_clearly_below_other_sorts_of_order": false, "best_other_order_less_best_altermagnet_meV_per_magnetic_atom": 1.8}, "ground_state": {"method": "r²SCAN", "program": "dft", "energy_above_hull_meV_per_atom": 55, "magnetic_order": "antiferromagnetic"}, "notes_on_the_results": {"notes": ["In the calculated order, spins are opposed in all of the Ir–Ir pairs at 3.54 Å. The real crystal's pattern can be another.", "It is an altermagnet, of d-wave type. No translation or inversion takes one spin's atoms to the other's, but a twofold rotation does. So the two spins' bands are split, with a sign that changes across two surfaces through Γ. Of the orders that were searched, the best that isn't an altermagnet lies 4.7 meV per Ir higher. That compares the best order of each sort on the structure and k-points of the search's rougher runs, and so leaves out what each gains by relaxing. An order that alternates from cell to cell is no altermagnet. For each of the 4 distinct ways to double the cell, the one that is most like this order was also run, with no atom moved from this order's own relaxed structure. The lowest of those, which alternates across the (011) planes, lies within 4 meV per Ir of it, which is too close to rank. The energy that is given for the best other order counts the lowest of the doubled cells too.", "The splittings leave out spin–orbit coupling, and are between each band and the same band of the other spin at its k-point. A mean splitting is over a mesh of 251 k-points that is skewed to keep off the planes where symmetry allows no splitting. The largest splitting found in the top 1 eV of the filled states is 0.36 eV, between −0.34 and +0.02 eV from the Fermi level, at the zone-boundary point k = (0.5, 0, 0.5). Bands are paired in order of energy, which understates a splitting where they cross. By BoltzTraP2, at 300 K and with one relaxation time for both spins, a current is polarised by up to 57%, one way roughly along [2 0 1] and the other way roughly along [2 0 −1]. Here k is in the reciprocal axes of the conventional cell. Spin–orbit coupling can quench or turn the moments of Ir, so the real order is unsure.", "The remaining notes are on the crystal's structure and ground state.", "Spin–orbit coupling takes the ground state's density of states at the Fermi level from 0.21 to 0.15 per eV per atom."]}, "run_times": {"this_property": ["r²SCAN single point with band energies (18 atoms, 7×7×7 k-mesh, bands at 125 k-points, spin-polarised): 58 s on 16 vCPUs (Intel Xeon).", "BoltzTraP2, band interpolation and Boltzmann transport for one spin (18 atoms, 5 bands, 282 irreducible k-points): 2 s on 16 vCPUs (AMD EPYC).", "r²SCAN single point, 5 runs (spin-polarised): from 19 s (18 atoms, 6×6×6 k-mesh) to 2.2 min (36 atoms, 108 k-points) on 16 vCPUs, summing to 6.2 min.", "Together these used 1.9 vCPU-hours."]}}